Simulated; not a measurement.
{"formula": "C17H18O", "space_group": "P-1", "property": "effective masses", "method": {"name": "r²SCAN+rVV10 without spin–orbit coupling or phonons, as the bare bands' conductivity masses, averaged over each edge's carriers at 300 K", "program": "The DFT code and BoltzTraP2 26.3.1"}, "notes": ["A carrier's mass is the harmonic mean over directions.", "The distance to the next band is the least at one k-point, among the states within 0.1 eV of the edge.", "A density-of-states mass gives the effective density of states at 300 K, and can lie under the conductivity mass where a band isn't parabolic.", "Coordinates of k are in the reciprocal axes of the conventional cell.", "The remaining notes are on the crystal's structure and ground state.", "In a crystal of molecules, the gap in r²SCAN+rVV10 was typically 35 to 45% narrower than by G₀W₀ in our tests."], "caution": "Some of these results are doubtful; see the notes after them.", "values": {"electron_mass_mₑ": 6.7, "electron_masses_by_direction_mₑ": {"at 5° from [01−1]": 3.6, "at 13° from the normal to the bc plane": 9.0, "at 14° from [1−1−1]": 16}, "electron_density_of_states_mass_mₑ": 7.2, "effective_density_of_conduction_states_at_300_K_per_cm3": 4.9e+20, "conduction_bottom_at": "near k = (0.4, −0.33, 0.17)", "distance_to_the_next_conduction_band_eV": 0.0, "hole_mass_mₑ": 14, "hole_masses_by_direction_mₑ": {"at 20° from the normal to the bc plane": 9.2, "at 15° from [11−1]": 14, "at 11° from [011]": 27}, "hole_density_of_states_mass_mₑ": 7.6, "effective_density_of_valence_states_at_300_K_per_cm3": 5.3e+20, "valence_top_at": "Γ", "distance_to_the_next_valence_band_eV": 0.02}, "structure": {"cell": {"a": 5.71, "b": 9.796, "c": 11.127, "alpha": 92.94, "beta": 92.05, "gamma": 90.86}, "sites": [["C", "2i", 0.0093, 0.1813, 0.4933], ["C", "2i", 0.0251, 0.2797, 0.4085], ["C", "2i", 0.0549, 0.7359, 0.943], ["C", "2i", 0.0591, 0.55, 0.2917], ["C", "2i", 0.0651, 0.6466, 0.205], ["C", "2i", 0.1989, 0.159, 0.5715], ["C", "2i", 0.2321, 0.3559, 0.3981], ["C", "2i", 0.2442, 0.4599, 0.3072], ["C", "2i", 0.247, 0.9065, 0.0926], ["C", "2i", 0.2562, 0.6566, 0.1307], ["C", "2i", 0.2579, 0.7614, 0.0354], ["C", "2i", 0.405, 0.2347, 0.5629], ["C", "2i", 0.4227, 0.3308, 0.4758], ["C", "2i", 0.4365, 0.471, 0.2339], ["C", "2i", 0.442, 0.5679, 0.147], ["C", "2i", 0.4451, 0.0788, 0.2451], ["C", "2i", 0.4669, 0.9551, 0.1614], ["H", "2i", 0.0808, 0.2845, 0.8043], ["H", "2i", 0.0893, 0.4537, 0.6502], ["H", "2i", 0.0563, 0.6317, 0.9031], ["H", "2i", 0.0665, 0.8073, 0.8708], ["H", "2i", 0.1136, 0.2491, 0.0149], ["H", "2i", 0.1227, 0.7029, 0.6524], ["H", "2i", 0.0958, 0.9181, 0.1499], ["H", "2i", 0.152, 0.8773, 0.5009], ["H", "2i", 0.1845, 0.0858, 0.6407], ["H", "2i", 0.2188, 0.9802, 0.0225], ["H", "2i", 0.3457, 0.0518, 0.3232], ["H", "2i", 0.3451, 0.158, 0.2017], ["H", "2i", 0.4238, 0.752, -0.0106], ["H", "2i", 0.3828, 0.8816, 0.7238], ["H", "2i", 0.4072, 0.4255, 0.9092], ["H", "2i", 0.4165, 0.6099, 0.5293], ["H", "2i", 0.418, 0.598, 0.7563], ["H", "2i", 0.4483, 0.7782, 0.3742], ["O", "2i", 0.3457, 0.1008, 0.8521]], "relaxed_in": "r²SCAN+rVV10", "starting_structure": "a measured one from the Crystallography Open Database"}, "ground_state": {"method": "r²SCAN+rVV10", "program": "dft", "energy_above_hull_meV_per_atom": 127, "magnetic_order": "none"}, "notes_on_the_results": {"notes": ["HSE06 puts the conduction bottom at zone-boundary point k = (0.5, 0, 0), so the electrons' masses may differ from these.", "HSE06 puts the valence top at zone-boundary point k = (0, 0.5, −0.5), so the holes' masses may differ from these.", "The remaining notes are on the crystal's structure and ground state.", "Its volume ends 6% smaller than in the measured structure from which it began. The calculation leaves out thermal and zero-point expansion."], "on_the_method": {"known_error": "We have no test on crystals of molecules or on bands as narrow as its electrons' and holes', whose masses depend strongly on the functional, and whose real carriers often hop as small polarons."}}, "run_times": {"this_property": ["r²SCAN+rVV10 single point with band energies, 6 runs (72 atoms, 16 k-points): from 12 s (bands at 1 k-point) to 74 s (bands at 167 k-points) on 16 vCPUs, summing to 3.3 min.", "BoltzTraP2, band interpolation and Boltzmann transport (72 atoms, 9 bands, 461 irreducible k-points): 6 s on 4 vCPUs (AMD EPYC).", "Together these used 53 vCPU-minutes."]}}